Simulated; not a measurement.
{"formula": "Nb4Co5As5", "space_group": "I-4", "property": "infrared spectrum", "method": {"name": "r²SCAN, from the harmonic vibrations at Γ and the Born charges", "program": "dft", "known_error": "In our tests of r²SCAN on 200 measured infrared and Raman lines of 41 crystals, half of the frequencies were within 1.6% and nine in ten within 7%, soft ones worst, but no intensity was compared with a measurement."}, "notes": ["By symmetry, the optical modes are 9A, seen in Raman spectra alone; and 10B + 10E, seen in both Raman and infrared spectra.", "Only a few kinds of bond are examined in naming a mode's motion, so it may also stretch others.", "The lines are at their harmonic, transverse frequencies. Stability away from Γ wasn't calculated. Intensities are areas, averaged over directions and for a mole of the formula as it's written. A relative one has the largest as 100, and is null where symmetry forbids the line. Brackets give the direction of the field that is absorbed. Only the main shares of the kinetic energy are given.", "The remaining notes are on the crystal's structure and ground state.", "The gap in r²SCAN is typically 20 to 30% too narrow, by our tests."], "values": {"infrared_active_lines": 20, "strongest_line_cm-1": 291, "its_intensity_km_per_mol": 3494, "total_intensity_km_per_mol": 9104, "highest_polar_longitudinal_frequency_cm-1": 345, "lines": [{"frequency_cm-1": 131, "symmetry": "B (∥ c)", "relative_intensity": 0, "raman_active": true, "kinetic_energy": "As 80%"}, {"frequency_cm-1": 140, "symmetry": "A", "relative_intensity": null, "raman_active": true, "kinetic_energy": "As 62%, Nb 37%"}, {"frequency_cm-1": 144, "symmetry": "B (∥ c)", "relative_intensity": 0, "raman_active": true, "kinetic_energy": "As 74%, Co 15%"}, {"frequency_cm-1": 149, "symmetry": "E (⊥ c)", "relative_intensity": 0, "raman_active": true, "kinetic_energy": "As 51%, Nb 44%"}, {"frequency_cm-1": 154, "symmetry": "A", "relative_intensity": null, "raman_active": true, "kinetic_energy": "As 46%, Nb 39%, Co 15%"}, {"frequency_cm-1": 162, "symmetry": "E (⊥ c)", "relative_intensity": 0, "raman_active": true, "kinetic_energy": "As 60%, Nb 34%"}, {"frequency_cm-1": 166, "symmetry": "B (∥ c)", "relative_intensity": 0, "raman_active": true, "kinetic_energy": "Nb 51%, As 42%"}, {"frequency_cm-1": 174, "symmetry": "A", "relative_intensity": null, "raman_active": true, "kinetic_energy": "Co 39%, As 35%, Nb 26%"}, {"frequency_cm-1": 181, "symmetry": "E (⊥ c)", "relative_intensity": 0, "raman_active": true, "kinetic_energy": "As 44%, Co 37%, Nb 19%"}, {"frequency_cm-1": 198, "symmetry": "A", "relative_intensity": null, "raman_active": true, "kinetic_energy": "As 56%, Nb 36%"}, {"frequency_cm-1": 204, "symmetry": "B (∥ c)", "relative_intensity": 0, "raman_active": true, "kinetic_energy": "As 44%, Co 34%, Nb 21%"}, {"frequency_cm-1": 220, "symmetry": "A", "relative_intensity": null, "raman_active": true, "kinetic_energy": "Co 62%, As 20%, Nb 18%"}, {"frequency_cm-1": 220, "symmetry": "E (⊥ c)", "relative_intensity": 0, "raman_active": true, "kinetic_energy": "As 38%, Nb 36%, Co 26%"}, {"frequency_cm-1": 222, "symmetry": "E (⊥ c)", "relative_intensity": 0, "raman_active": true, "kinetic_energy": "As 55%, Co 31%"}, {"frequency_cm-1": 225, "symmetry": "B (∥ c)", "relative_intensity": 0, "raman_active": true, "kinetic_energy": "Nb 45%, Co 29%, As 26%"}, {"frequency_cm-1": 240, "symmetry": "A", "relative_intensity": null, "raman_active": true, "kinetic_energy": "Co 45%, Nb 44%"}, {"frequency_cm-1": 247, "symmetry": "B (∥ c)", "relative_intensity": 2, "raman_active": true, "kinetic_energy": "Co 59%, Nb 33%"}, {"frequency_cm-1": 250, "symmetry": "E (⊥ c)", "relative_intensity": 0, "raman_active": true, "kinetic_energy": "Co 45%, As 36%, Nb 19%"}, {"frequency_cm-1": 253, "symmetry": "A", "relative_intensity": null, "raman_active": true, "kinetic_energy": "Co 53%, Nb 40%"}, {"frequency_cm-1": 261, "symmetry": "B (∥ c)", "relative_intensity": 0, "raman_active": true, "kinetic_energy": "As 42%, Co 41%, Nb 16%", "motion": "stretches Co–As"}, {"frequency_cm-1": 270, "symmetry": "E (⊥ c)", "relative_intensity": 41, "raman_active": true, "kinetic_energy": "Co 56%, As 25%, Nb 20%", "motion": "stretches Co–As"}, {"frequency_cm-1": 273, "symmetry": "B (∥ c)", "relative_intensity": 0, "raman_active": true, "kinetic_energy": "Co 63%, As 23%", "motion": "stretches Co–As"}, {"frequency_cm-1": 279, "symmetry": "E (⊥ c)", "relative_intensity": 13, "raman_active": true, "kinetic_energy": "Co 58%, Nb 23%, As 18%", "motion": "stretches Co–As"}, {"frequency_cm-1": 283, "symmetry": "B (∥ c)", "relative_intensity": 76, "raman_active": true, "kinetic_energy": "Co 66%, Nb 25%", "motion": "stretches Co–As"}, {"frequency_cm-1": 291, "symmetry": "E (⊥ c)", "relative_intensity": 100, "raman_active": true, "kinetic_energy": "Co 58%, Nb 26%, As 17%", "motion": "stretches Co–As"}, {"frequency_cm-1": 291, "symmetry": "A", "relative_intensity": null, "raman_active": true, "kinetic_energy": "Co 39%, Nb 31%, As 30%", "motion": "stretches Co–As"}, {"frequency_cm-1": 296, "symmetry": "A", "relative_intensity": null, "raman_active": true, "kinetic_energy": "Co 38%, As 33%, Nb 29%", "motion": "stretches Co–As"}, {"frequency_cm-1": 299, "symmetry": "B (∥ c)", "relative_intensity": 8, "raman_active": true, "kinetic_energy": "Co 50%, Nb 33%, As 17%"}, {"frequency_cm-1": 304, "symmetry": "E (⊥ c)", "relative_intensity": 17, "raman_active": true, "kinetic_energy": "Co 50%, Nb 30%, As 20%", "motion": "stretches Co–As"}]}, "structure": {"cell": {"a": 8.86, "c": 5.655}, "sites": [["Nb", "8g", 0.098, 0.2004, 0.2522], ["Co", "2a", 0, 0, 0], ["Co", "8g", 0.106, 0.7093, 0.4871], ["As", "2c", 0, 0.5, 0.25], ["As", "8g", 0.0944, 0.2127, 0.7516]], "relaxed_in": "r²SCAN", "starting_structure": "a calculated one from the Open Quantum Materials Database"}, "ground_state": {"method": "r²SCAN", "program": "dft", "energy_above_hull_meV_per_atom": 0, "magnetic_order": "none"}, "notes_on_the_results": {"notes": ["The Born charges, as means over directions and each element's atoms, are 4.12 for Nb, −5.00 for Co and 1.70 for As. A line's dipole needn't follow from the mean Born charges, since their principal values run from −5.74 to −3.81 for Co and from 1.23 to 1.93 for As."]}, "run_times": {"this_property": ["r²SCAN DFPT Γ-point phonons, permittivity and Born charges with their ground state (14 atoms, 96 k-points, further k-points of its own for the field's response): 3.1 min on 16 vCPUs (Intel Xeon)."]}}